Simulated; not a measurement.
{"formula": "K2MoF5", "space_group": "C2/c", "property": "orbital make-up of the electronic states", "method": {"name": "r²SCAN+U (U = 2.7 eV on Mo), with Löwdin's projections of the states", "program": "our DFT code", "known_error": "In our tests on eleven compounds of Cr to Ni, VASP's U, which acts on other orbitals than our DFT code's, gave the d states 1 to 9 points more of the valence edge, in one made the lowest empty state another band's, and moved the d states' centre up by up to 0.4 eV and the anion's p down by up to 0.6 in the five where those were compared, while another choice of orbitals often changes a share by 10 to 60% of itself."}, "notes": ["Our DFT code projects the states on free atoms' orbitals, made orthogonal by Löwdin's method, and our own script averages over energy, so counts and shares are approximate.", "A shell's centre is the mean energy of the middle 80% of its filled states, over all its element's atoms, and its marks are the means around their 10% and 90% points. Its count includes its share of the bonds, so a formally empty shell has one too.", "What a shell has below the lowest energy that is counted, as in the 2s bands of N, O and F, is left out, so its count can be short.", "Energies are from the valence-band top, and states are counted down to −12 eV, or −17 for K 3p. A shell may have gaps between its marks, so its centre is a mean and needn't be a level. Weight in a distant band can pull a mark far out, and the centre too.", "The U lowers the filled states of the shell that it acts on and raises the empty ones, so these figures depend on its size.", "The shares of the highest filled and the lowest empty state are means over any states that are degenerate with them. Those within 0.3 eV can differ, since a flatter band nearby can outweigh that state.", "The rest of the states lies in shells that aren't named, such as most elements' outer s, or in no orbital, as between the atoms. At the lowest empty state it is so large that the named shells are a poor description. Most metals' empty p shells aren't projected on, so their neighbours' counts and shares take in part of that weight.", "The remaining notes are on the crystal's structure and ground state.", "The gap in r²SCAN+U may be too narrow, but a U on Mo or W can also open a gap in a crystal that is really a metal.", "r²SCAN+U can choose the wrong magnetic order, or give one to a crystal that really has none."], "caution": "The crystal's structure or ground state is in some doubt; see the notes after the results.", "structure": {"cell": {"a": 12.22, "b": 6.037, "c": 8.068, "beta": 109.14}, "sites": [["K", "8f", 0.1724, 0.4723, 0.3365], ["Mo", "4a", 0, 0, 0], ["F", "4e", 0, 0.1, 0.25], ["F", "8f", 0.1269, 0.2369, 0.5891], ["F", "8f", 0.1317, 0.2253, 0.0403]], "relaxed_in": "r²SCAN+U (U = 2.7 eV on Mo)", "starting_structure": "a calculated one from the Alexandria database"}, "values": {"filled_shells": {"K 3p": {"electrons_per_atom": 6.0, "centre_eV": -12.19, "lower_mark_eV": -12.3, "upper_mark_eV": -12.1}, "Mo 4d": {"electrons_per_atom": 3.8, "centre_eV": -2.53, "lower_mark_eV": -5.9, "upper_mark_eV": 0.0}, "F 2p": {"electrons_per_atom": 5.7, "centre_eV": -4.15, "lower_mark_eV": -5.6, "upper_mark_eV": -3.2}}, "shares_within_0.3_eV_of_the_valence_band_top_percent": {"Mo 4d": 65, "F 2p": 32, "the rest": 3}, "shares_within_0.3_eV_of_the_conduction_band_bottom_percent": {"Mo 4d": 71, "F 2p": 6, "the rest": 23}, "shares_of_the_highest_filled_state_percent": {"Mo 4d": 65, "F 2p": 33, "the rest": 2}, "shares_of_the_lowest_empty_state_percent": {"Mo 4d": 20, "F 2p": 2, "the rest": 79}}, "ground_state": {"method": "r²SCAN+U", "program": "our DFT code", "energy_above_hull_meV_per_atom": 0, "magnetic_order": "antiferromagnetic"}, "notes_on_the_results": {"notes": ["The highest energy at which K 3p holds most of the states is −12.08 eV, and the next band begins 5.00 eV above that.", "The remaining notes are on the crystal's structure and ground state.", "In rougher runs, whose k-points may differ, another magnetic order lies only 2.5 meV per Mo above the one that is given, and has a gap in r²SCAN+U that is about 0.3 eV narrower."]}, "run_times": {"this_property": ["Our DFT code, r²SCAN+U single point with density of states (16 atoms, 100 k-points, 968-point k-mesh for the density of states, spin-polarised): 3.7 min on 16 vCPUs (Intel Xeon)."]}}